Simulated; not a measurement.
{"formula": "Ag2VF6", "space_group": "P4_2/mnm", "property": "effective masses", "method": {"name": "r²SCAN+U without spin–orbit coupling or phonons, as the bare bands' conductivity masses, averaged over each edge's carriers at 300 K", "program": "The DFT code and BoltzTraP2 26.3.1"}, "notes": ["A carrier's mass is the harmonic mean over directions.", "The distance to the next band is the least at one k-point, among the states within 0.1 eV of the edge.", "The moments are held in their order, which a real crystal may have lost at 300 K. Another order, even of nearly the same energy, can halve or double a heavy mass.", "Values are capped at 50 mₑ. A heavier mass is only rough, and the interpolation's noise can make it far too light.", "These masses can depend strongly on the U, and with the same U two codes differed by a quarter in one of our tests. Real carriers in such a crystal may hop as small polarons, which are left out.", "Coordinates of k are in the reciprocal axes of the conventional cell.", "The remaining notes are on the crystal's structure and ground state.", "In our tests on five chlorides and bromides, the gap in r²SCAN with a U was up to 1.5 eV too narrow. We have tested no fluoride, whose gap may be several eV too narrow.", "r²SCAN+U can choose the wrong magnetic order, or give one to a crystal that really has none.", "A U can give moments to a compound with one d electron that really has none, as it does the metal SrVO₃, and VO₂, whose ions really pair."], "caution": "Some of these results are doubtful; see the notes after them.", "structure": {"cell": {"a": 5.137, "c": 10.299}, "sites": [["Ag", "4e", 0, 0, 0.3385], ["V", "2a", 0, 0, 0], ["F", "4f", 0.2487, 0.2487, 0], ["F", "8j", 0.3218, 0.3218, 0.3678]], "relaxed_in": "r²SCAN+U (U = 1 eV on V)", "starting_structure": "a calculated one from the Open Quantum Materials Database"}, "values": {"electron_mass_mₑ": 27, "electron_masses_by_direction_mₑ": {"in the ab plane": 18, "along c": "over 50"}, "electron_density_of_states_mass_mₑ": 18, "effective_density_of_conduction_states_at_300_K_per_cm3": 2e+21, "conduction_bottom_at": "near k = (0.39, 0.39, 0)", "distance_to_the_next_conduction_band_of_its_spin_eV": 0.02, "hole_mass_mₑ": 11, "hole_masses_by_direction_mₑ": {"in the ab plane": 9.8, "along c": 12}, "hole_density_of_states_mass_mₑ": 14, "effective_density_of_valence_states_at_300_K_per_cm3": 1.3e+21, "valence_top_at": "near k = (0.25, 0.25, 0.44)", "distance_to_the_next_valence_band_of_its_spin_eV": 0.14}, "ground_state": {"method": "r²SCAN+U", "program": "dft", "energy_above_hull_meV_per_atom": 8, "magnetic_order": "antiferromagnetic", "kind_of_order_is_decided_in_this_method": false}, "notes_on_the_results": {"notes": ["The conduction band comes within 0.02 eV of its bottom at a point near k = (0.4, 0.4, 0) too.", "Electrons, whose edge lies at a point near k = (0.39, 0.39, 0): 18.2 mₑ in the ab plane and 13000 along c, with a harmonic mean of 27.3. Their band comes within 0.02 eV of that edge at a point near k = (0.4, 0.4, 0). Their density-of-states mass, with all bands and valleys, is 18.3 mₑ. At the edge's own wavevector, the next band of its spin lies 0.14 eV higher. Among the states within 0.1 eV of the edge, that vertical distance falls to about 0.02 eV.", "The gap of these bands, 1.21 eV, is well under HSE06's, 2.88, but HSE06 can overstate the gaps of such compounds, so either may be the nearer.", "The remaining notes are on the crystal's structure and ground state.", "The crystal lies 8 meV per atom above another structure of this formula, one from our own calculations in space group P-1.", "The magnetic order is undecided, since the lowest states are too close to rank with confidence.", "The gap depends on the order: in r²SCAN+U and on the same k-points, another state, with a net moment of 1.0 μB per formula unit, has a gap that is 0.08 eV narrower."], "on_the_method": {"known_error": "We have no test on magnets or on bands as narrow as its electrons' and holes', whose masses depend strongly on the functional and the U, and whose real carriers often hop as small polarons."}}, "run_times": {"this_property": ["r²SCAN+U single point with band energies, 5 runs (18 atoms, 150 k-points, spin-polarised): from 13 s (bands at 2 k-points) to 55 s (bands at 320 k-points) on 16 vCPUs (AMD EPYC), summing to 2.9 min.", "BoltzTraP2, band interpolation and Boltzmann transport (18 atoms, 12 bands, 252 irreducible k-points): 7 s on 4 vCPUs (AMD EPYC).", "Together these used 47 vCPU-minutes."]}}